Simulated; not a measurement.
{"formula": "AgGa(SeO3)2", "space_group": "Pnma", "property": "spin–orbit splittings at the band edges", "method": {"name": "r²SCAN with spin–orbit coupling", "program": "dft", "known_error": "In our tests on 11 semiconductors with no atom heavier than tellurium, r²SCAN's split-off energies were typically 5% under the measured ones (in Carrier and Wei, arXiv:cond-mat/0403409), while its gaps are usually too narrow, and its spin splittings have had only one test against measurement (Sakano et al., arXiv:1205.3005)."}, "notes": ["The bands, and so the gap, were made self-consistent with spin–orbit coupling, with no atom moved.", "The crystal has an inversion, which with time reversal keeps every level twofold, so no band's spins are split.", "The remaining notes are on the crystal's structure and ground state.", "r²SCAN puts Cu's and Ag's filled d levels too high, so such a compound's gap is typically 0.8 to 1.5 eV too narrow, and can close."], "values": {"r²SCAN_gap_without_the_coupling_eV": 3.57, "r²SCAN_gap_with_the_coupling_eV": 3.47, "valence_top_at": "Γ", "conduction_bottom_at": "Γ", "valence_spin_splitting_meV": 0, "valence_spin_splitting_coefficient_α_eV_Å": 0, "conduction_spin_splitting_meV": 0, "conduction_spin_splitting_coefficient_α_eV_Å": 0}, "structure": {"cell": {"a": 12.617, "b": 5.34, "c": 7.813}, "sites": [["Ag", "4c", 0.1227, 0.25, 0.0169], ["Ga", "4c", 0.3972, 0.25, 0.1991], ["Se", "4c", 0.2051, 0.25, 0.4846], ["Se", "4c", 0.436, 0.25, 0.7882], ["O", "4c", 0.3361, 0.25, 0.43], ["O", "4c", 0.481, 0.25, 0.9923], ["O", "8d", 0.0059, 0.0078, 0.8001], ["O", "8d", 0.2106, -0.0001, 0.6215]], "relaxed_in": "r²SCAN", "starting_structure": "a guess, made by putting other elements into another crystal's structure, and relaxing or resizing it with learned potentials"}, "ground_state": {"method": "r²SCAN", "program": "dft", "energy_above_hull_meV_per_atom": 0, "magnetic_order": "none"}, "notes_on_the_results": {"notes": ["Without the coupling, the valence edge at Γ has three levels within 25 meV. With it, the second pair of levels there lies 63 meV lower than the first, and the third 96 meV lower. The closest fit to one threefold level has a split-off energy of 77 meV, with the reverse of the coupling's sign in p orbitals. That doesn't count as a value, since without the coupling another level lies only 106 meV beyond them, and may be among those pairs.", "Without the coupling, the conduction edge isn't a threefold level that lies clear of the other bands, so it gets no split-off energy."]}, "run_times": {"this_property": ["r²SCAN+SOC single point with band energies (40 atoms, 24 k-points, with a search for the band edges over many further k-points): 40 s on 16 vCPUs (AMD EPYC)."]}}